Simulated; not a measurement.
{"property": "core-level binding energies and their shifts (XPS)", "surface": "bare RuAl(110)", "species": "AlMe2(OiPr) (isopropoxodimethylaluminium), adsorbed whole. Its Al is bonded to 2 Ru of the surface; its O is bonded to 1 Al of the surface; 1 of its C is bonded to 1 Ru of the surface.", "structure_from": "r²SCAN+rVV10 in our DFT code relaxed it, after a search with a learned potential. It's the lowest structure found in which the adsorbate stays whole, but the search also met a lower product of a reaction. In that functional it lies at -2.82 eV from the clean slab and the free adsorbate.", "series": ["Core levels after adsorption of compounds of Al on bare RuAl(110), changing the ligands", "Core levels after adsorption of AlMe2(OiPr) on bare silicides and aluminides, changing the compound"], "slab": "The slab was cut from the bulk crystal, with 4 atomic layers. The lowest 2 are held at the bulk's places. Here its cell has 32 Ru, 33 Al, 5 C, 13 H and O in all, on 1.00 nm², which makes 1.00 of the added species per nm².", "definition": "A binding energy is the energy that takes one electron out of that atom's core shell, with the other electrons relaxed and the nuclei held, as in the main line of an X-ray photoelectron spectrum (XPS). It counts from the Fermi level. For a shift from a gas, the clean face's work function is added. A shift is this line less the other, so that a positive one is a higher binding energy. Its initial-state part is the change in the depth of the shell's Kohn–Sham level without a hole, and its final-state part is the rest, which is negative where the hole is better screened. Satellites, multiplets and vibrations are left out.", "method": "Plane-wave PAW DFT in VASP 6.6.1, in r²SCAN, RPBE and PBEsol, all on that one structure, with a cutoff of 450 eV, real-space projectors, Gaussian smearing of 0.15 eV, a Γ-centred 3×3 mesh, and the Coulomb kernel cut off across the vacuum. The PAW files are Ru, Al_GW, C, H and O. Each energy is the difference of two self-consistent total energies, with and without the hole (ΔSCF). The hole is spherical and has no spin, and the rest of the core is frozen. The runs have no spin. The electron goes to the Fermi level. Our own classical correction, for a charge and its mirror image with the calculated dipole, takes out the repulsion of the hole's periodic images. Charges are Bader's, from critic2, and count the hole's own. They're only a rough guide to a shift, since a hole makes its atom's basin swell, and the border between two atoms of one element moves easily. So a species' gain of Bader electrons overstates what the hole draws from the slab, most of all where its atom is bonded to the surface. A bond here is a distance within about 0.4 Å of the sum of two covalent radii.", "scale": "The calculation gives only differences, so each functional is made to match one measured line of each element, which no shift depends on: Al 2p3/2 at 72.7 eV from the Fermi level in aluminium (as given by Preobrajenski et al., 2021); O 1s at 539.9 eV in H2O gas (as given by Ozaki et al., 2016); C 1s at 290.84 eV in CH4 gas (as given by Wang and Chong, 2025); Ru 3d5/2 at 280 eV from the Fermi level in ruthenium (as given by the X-Ray Data Booklet).", "known_errors": "Our lab check was on faces of metals, clean and with atoms or small molecules. r²SCAN missed 19 measured shifts of the substrate's own top atoms by 0.07 eV on average, or 20% of their mean size (RPBE by 0.06 eV and PBEsol by 0.06 eV), and by 0.1 at most, and had the right sign in 15 of the 15 of 0.2 eV or more. It missed 34 binding energies by 0.20 eV on average, or 0.05% (RPBE by 0.26 eV and PBEsol by 0.27 eV), and by 0.7 at most. In a change of those from one species or surface to another it missed by 0.29 eV, or 23% of the changes' mean size. That met our own marks. It had no case like this one, with such a species on this sort of substrate, so these values' errors may be larger. The scale of Al and Ru is set in a metallic crystal, and carries over to other materials less well. On such scales r²SCAN's binding energies of gases were off from measurements by -0.1 to +0.1 eV for Sn, -1.2 to -0.3 eV for Ti, -1.1 to -0.3 eV for Cr, +0.3 to +0.4 eV for Fe and +0.2 to +0.9 eV for Co (at most 0.3%), and no other element was tested. A distance between such a line and another element's has that error too, and shifts between like compounds should be surer. On the molecules by which we chose the PAW files, r²SCAN's shifts differed on average from those of all-electron PySCF, whose whole core relaxes, by 0.15 eV for Al (6%; 6 molecules; 0.09 eV in the final-state part alone), 0.03 eV for O (2%; 8 molecules; 0.05 eV in the final-state part alone), 0.05 eV for C (1%; 10 molecules; 0.03 eV in the final-state part alone) and 0.34 eV for Ru (5%; 3 molecules; 0.07 eV in the final-state part alone). In tests on Al, Cu or Ru, a line moved by 0.02 eV on average and 0.07 at most with the holes twice as far apart, at the same coverage (6 holes, in PBEsol); by 0.01 eV on average and 0.02 at most with a finer k-mesh (6 holes, in PBEsol); by 0.04 eV on average and 0.14 at most with a cutoff of 600 eV and exact projectors (6 holes, in r²SCAN). At the top of a tall species the holes' distance moved one by 0.11 eV. No thicker slab of a metal was tested. No shift of a surface species from a free molecule was checked against measurements, and such a one also has the error of the face's vacuum level. The lines are for this coverage, and include the field of the species in the other cells. In three PBEsol tests outside metals, a quarter of the coverage moved a line by 0.14 to 0.37 eV, or 14 to 27% of the species' change to the vacuum level. A line also depends on its structure: bonds 0.02 Å shorter moved one molecule's Hf 4f by 0.22 eV.", "substrate": {"about": "Its own lines are of a hole in a supercell of 128 atoms of the bulk crystal, at the slab's calculated lattice. The scales' crystals have lattices of their own, so even a pure metal's line can differ a little from the one that sets its scale.", "binding_energy_eV": {"Ru 3d5/2": {"r²SCAN": 278.67, "RPBE": 278.71, "PBEsol": 278.68}, "Al 2p3/2": {"r²SCAN": 71.62, "RPBE": 71.71, "PBEsol": 71.67}}, "clean_face's_work_function_eV": {"r²SCAN": 4.75, "RPBE": 4.58, "PBEsol": 4.8}, "work_function_with_the_species_in_r²SCAN_eV": 3.91}, "lines": [{"line": "Al 2p3/2", "atom": "Al1", "which_is": "Al in AlMe2(OiPr), bonded to O and 2 C, and to 2 Ru of the surface", "atoms_like_it_with_itself": 1, "bond_lengths_ang": {"O": [1.84], "C": [1.96, 2.2], "surface Ru": [2.49, 2.61]}, "height_over_the_clean_face's_outermost_heavy_atom_ang": 2.1, "binding_energy_eV": {"r²SCAN": 72.71, "RPBE": 72.75, "PBEsol": 72.67}, "shifts": [{"from": "the substrate's own line", "eV": {"r²SCAN": 1.1, "RPBE": 1.04, "PBEsol": 1.0}, "initial-state_part_in_r²SCAN_eV": 0.65, "final-state_part_in_r²SCAN_eV": 0.45}, {"from": "free AlMe2(OiPr)'s Al bonded to O and 2 C", "eV": {"r²SCAN": -1.98, "RPBE": -2.02, "PBEsol": -1.9}, "initial-state_part_in_r²SCAN_eV": 0.88, "final-state_part_in_r²SCAN_eV": -2.86}], "in_r²SCAN": {"bader_charge_without_and_with_the_hole_e": [2.18, 1.66], "species'_gain_of_bader_electrons_with_the_hole": 1.27, "correction_for_the_hole's_images_already_included_eV": -0.02}}, {"line": "O 1s", "atom": "O2", "which_is": "O in AlMe2(OiPr), bonded to C and Al, and to Al of the surface", "atoms_like_it_with_itself": 1, "bond_lengths_ang": {"C": [1.43], "Al": [1.84], "surface Al": [1.93]}, "height_over_the_clean_face's_outermost_heavy_atom_ang": 2.1, "binding_energy_eV": {"r²SCAN": 531.53, "RPBE": 531.5, "PBEsol": 531.66}, "shifts": [{"from": "free AlMe2(OiPr)'s O bonded to C and Al", "eV": {"r²SCAN": -0.52, "RPBE": -0.61, "PBEsol": -0.46}, "initial-state_part_in_r²SCAN_eV": 1.91, "final-state_part_in_r²SCAN_eV": -2.43}], "in_r²SCAN": {"bader_charge_without_and_with_the_hole_e": [-1.47, -0.88], "species'_gain_of_bader_electrons_with_the_hole": 0.43, "correction_for_the_hole's_images_already_included_eV": -0.03}}, {"line": "C 1s", "atom": "C3", "which_is": "C in AlMe2(OiPr), bonded to 3 H and Al, and to Ru of the surface", "atoms_like_it_with_itself": 1, "bond_lengths_ang": {"H": [1.09, 1.1, 1.11], "Al": [2.2], "surface Ru": [2.29]}, "height_over_the_clean_face's_outermost_heavy_atom_ang": 2.4, "binding_energy_eV": {"r²SCAN": 283.66, "RPBE": 283.72, "PBEsol": 283.77}, "shifts": [{"from": "free AlMe2(OiPr)'s C bonded to 3 H and Al (the one at 289.62 eV in r²SCAN, 1.95 Å from its heavy neighbour)", "eV": {"r²SCAN": -1.22, "RPBE": -1.31, "PBEsol": -1.15}, "initial-state_part_in_r²SCAN_eV": 1.66, "final-state_part_in_r²SCAN_eV": -2.88}], "in_r²SCAN": {"bader_charge_without_and_with_the_hole_e": [-0.53, -1.26], "species'_gain_of_bader_electrons_with_the_hole": 0.6, "correction_for_the_hole's_images_already_included_eV": -0.02}}, {"line": "C 1s", "atom": "C4", "which_is": "C in AlMe2(OiPr), bonded to H, O and 2 C", "atoms_like_it_with_itself": 1, "bond_lengths_ang": {"H": [1.1], "O": [1.43], "C": [1.51, 1.52]}, "height_over_the_clean_face's_outermost_heavy_atom_ang": 3.1, "binding_energy_eV": {"r²SCAN": 286.64, "RPBE": 286.57, "PBEsol": 286.62}, "shifts": [{"from": "free AlMe2(OiPr)'s C bonded to H, O and 2 C", "eV": {"r²SCAN": -0.51, "RPBE": -0.63, "PBEsol": -0.52}, "initial-state_part_in_r²SCAN_eV": 1.57, "final-state_part_in_r²SCAN_eV": -2.08}], "in_r²SCAN": {"bader_charge_without_and_with_the_hole_e": [0.52, -0.56], "species'_gain_of_bader_electrons_with_the_hole": 0.5, "correction_for_the_hole's_images_already_included_eV": -0.06}}, {"line": "C 1s", "atom": "C5", "which_is": "C in AlMe2(OiPr), bonded to 3 H and Al", "atoms_like_it_with_itself": 1, "bond_lengths_ang": {"H": [1.09, 1.09, 1.1], "Al": [1.96]}, "height_over_the_clean_face's_outermost_heavy_atom_ang": 3.7, "binding_energy_eV": {"r²SCAN": 283.44, "RPBE": 283.52, "PBEsol": 283.54}, "shifts": [{"from": "free AlMe2(OiPr)'s C bonded to 3 H and Al", "eV": {"r²SCAN": -1.35, "RPBE": -1.42, "PBEsol": -1.3}, "initial-state_part_in_r²SCAN_eV": 0.57, "final-state_part_in_r²SCAN_eV": -1.92}], "in_r²SCAN": {"bader_charge_without_and_with_the_hole_e": [-0.7, -1.35], "species'_gain_of_bader_electrons_with_the_hole": 0.52, "correction_for_the_hole's_images_already_included_eV": -0.14}}, {"line": "C 1s", "atom": "C6", "which_is": "C in AlMe2(OiPr), bonded to 3 H and C", "atoms_like_it_with_itself": 2, "bond_lengths_ang": {"H": [1.09, 1.09, 1.12], "C": [1.51]}, "height_over_the_clean_face's_outermost_heavy_atom_ang": 3.0, "binding_energy_eV": {"r²SCAN": 284.63, "RPBE": 284.63, "PBEsol": 284.6}, "shifts": [{"from": "free AlMe2(OiPr)'s C bonded to 3 H and C", "eV": {"r²SCAN": -0.92, "RPBE": -1.04, "PBEsol": -0.92}, "initial-state_part_in_r²SCAN_eV": 1.58, "final-state_part_in_r²SCAN_eV": -2.5}], "in_r²SCAN": {"bader_charge_without_and_with_the_hole_e": [-0.01, -1.11], "species'_gain_of_bader_electrons_with_the_hole": 0.45, "range_of_the_like_atoms'_initial-state_shifts_from_this_one_eV": [0.0, 0.08], "correction_for_the_hole's_images_already_included_eV": -0.05}}, {"line": "Ru 3d5/2", "atom": "Ru7", "which_is": "surface Ru bonded to 6 Al and 4 Ru, and to C and Al of the species", "atoms_like_it_with_itself": 1, "bond_lengths_ang": {"Al": [2.53, 2.57, 2.61, 2.65, 2.68, 2.71], "Ru": [2.92, 3.05, 3.08, 3.11], "species C": [2.29], "species Al": [2.49]}, "height_over_the_clean_face's_outermost_heavy_atom_ang": 0.2, "binding_energy_eV": {"r²SCAN": 278.86, "RPBE": 278.89, "PBEsol": 278.85}, "shifts": [{"from": "the substrate's own line", "eV": {"r²SCAN": 0.19, "RPBE": 0.18, "PBEsol": 0.17}, "initial-state_part_in_r²SCAN_eV": 0.19, "final-state_part_in_r²SCAN_eV": 0.0}], "in_r²SCAN": {"bader_charge_without_and_with_the_hole_e": [-1.78, -1.62], "correction_for_the_hole's_images_already_included_eV": 0.0}}, {"line": "Al 2p3/2", "atom": "Al8", "which_is": "surface Al bonded to 6 Ru and 2 Al, and to O of the species", "atoms_like_it_with_itself": 1, "bond_lengths_ang": {"Ru": [2.6, 2.62, 2.65, 2.65, 2.66, 2.68], "Al": [2.98, 2.99], "species O": [1.93]}, "height_over_the_clean_face's_outermost_heavy_atom_ang": 0.1, "binding_energy_eV": {"r²SCAN": 72.31, "RPBE": 72.38, "PBEsol": 72.34}, "shifts": [{"from": "the substrate's own line", "eV": {"r²SCAN": 0.69, "RPBE": 0.68, "PBEsol": 0.67}, "initial-state_part_in_r²SCAN_eV": 0.72, "final-state_part_in_r²SCAN_eV": -0.03}], "in_r²SCAN": {"bader_charge_without_and_with_the_hole_e": [1.96, 0.68], "correction_for_the_hole's_images_already_included_eV": 0.0}}, {"line": "Ru 3d5/2", "atom": "Ru9", "which_is": "surface Ru bonded to 6 Al and 4 Ru, and to Al of the species", "atoms_like_it_with_itself": 1, "bond_lengths_ang": {"Al": [2.55, 2.56, 2.57, 2.57, 2.61, 2.66], "Ru": [2.85, 2.94, 2.94, 3.11], "species Al": [2.61]}, "height_over_the_clean_face's_outermost_heavy_atom_ang": 0.0, "binding_energy_eV": {"r²SCAN": 278.51, "RPBE": 278.55, "PBEsol": 278.54}, "shifts": [{"from": "the substrate's own line", "eV": {"r²SCAN": -0.16, "RPBE": -0.15, "PBEsol": -0.15}, "initial-state_part_in_r²SCAN_eV": -0.09, "final-state_part_in_r²SCAN_eV": -0.07}], "in_r²SCAN": {"bader_charge_without_and_with_the_hole_e": [-2.04, -1.83], "correction_for_the_hole's_images_already_included_eV": 0.0}}], "agreement_of_the_functionals": {"shifts_whose_sign_they_agree_on": 10, "shifts_whose_sign_they_disagree_on": 0, "their_mean_span": "0.09 eV, or 11% of the shifts' mean size"}, "clean_face's_top_atoms'_binding_energies_in_r²SCAN_eV": ["Ru bonded to 6 Al and 4 Ru, 0.0 Å deep: 278.53", "Al bonded to 6 Ru and 4 Al, 0.0 Å deep: 71.71", "Al bonded to 8 Ru and 6 Al, 2.1 Å deep: 71.68", "Ru bonded to 8 Al and 6 Ru, 2.1 Å deep: 278.81"], "structure": {"about": "In Å, with z along the outward normal. The atoms with lines are numbered, and the rest of the species and the slab's nearest atoms follow.", "cell_ang": [[11.907, 0.0, 0.0], [-5.954, 8.42, 0.0], [0.0, 0.0, 21.0]], "atoms": ["Al1 0.00 0.00 0.00", "O2 0.12 1.83 0.00", "C3 -2.16 -0.26 0.29", "C4 0.06 2.82 1.03", "C5 0.76 -0.81 1.61", "C6 1.30 3.69 0.97", "Ru7 -1.57 -0.22 -1.92", "Al8 -0.01 1.95 -1.93", "Ru9 1.54 -0.20 -2.10", "H 0.33 -0.41 2.54", "H 1.84 -0.66 1.65", "H 0.58 -1.89 1.62", "H -2.14 -1.25 0.76", "H -3.22 0.01 0.19", "H -1.82 0.46 1.06", "C -1.23 3.61 0.93", "H -1.33 4.33 1.74", "H -2.10 2.96 0.92", "H -1.22 4.23 0.00", "H 0.07 2.28 1.99", "H 2.21 3.10 1.01", "H 1.30 4.29 0.02", "H 1.31 4.44 1.77", "Ru -1.49 4.08 -2.05", "Ru 1.47 4.10 -2.06", "Al -2.99 -2.30 -2.12", "Al 2.97 -2.31 -2.07", "Al 2.99 -0.17 -4.21", "Al -0.02 -0.18 -4.14", "Al -0.01 -2.26 -2.09", "Ru -4.48 -0.16 -2.09", "Al 2.98 1.98 -2.09", "Al -2.99 1.96 -2.12", "Ru -1.47 1.92 -4.13", "Ru 1.46 1.93 -4.13", "Al -2.98 -0.17 -4.16", "Ru 4.39 -0.16 -2.07", "Ru 1.48 -2.28 -4.17", "Ru -1.49 -2.28 -4.17", "Al -0.01 4.04 -4.16", "Al -5.98 -2.22 -2.09"]}, "run_times": ["the ground state of a slab in VASP, in PBEsol and then RPBE and then r²SCAN (84 atoms): 718 s on 16 vCPUs (Intel Xeon).", "a core hole of a slab in VASP, in PBEsol and then RPBE and then r²SCAN, 9 runs (84 atoms): 712 to 1,582 s each on 16 vCPUs (AMD EPYC)."]}